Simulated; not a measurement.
{"formula": "CdCO3", "space_group": "R-3c", "property": "relaxed structure and ground state", "method": {"name": "r²SCAN+rVV10", "program": "dft", "in_general": "The crystal is relaxed with density functional theory in a plane-wave PAW code, using r²SCAN+rVV10, with spin. That is r²SCAN, a meta-GGA functional, with the nonlocal rVV10 term for dispersion forces. DFT starts from a learned potential's guess (PET-MAD or PET-OMat) where that lies near the starting structure, and from the starting structure too where the guess goes far. A few collinear magnetic orders are tried wherever a moment survives, and the relaxation keeps the starting symmetry unless such an order lowers it. All this is at 0 K, for perfectly ordered crystals, without zero-point energy, spin–orbit coupling or a Hubbard U."}, "structure": {"cell": {"a": 4.936, "c": 16.11}, "sites": [["Cd", "6b", 0, 0, 0], ["C", "6a", 0, 0, 0.25], ["O", "18e", 0.2605, 0, 0.25]], "relaxed_in": "r²SCAN+rVV10", "starting_structure": "a measured one from the Crystallography Open Database", "before_relaxation": {"space_group": "R-3c", "cell": {"a": 4.92, "c": 16.298}, "sites": [["Cd", "6b", 0, 0, 0], ["C", "6a", 0, 0, 0.25], ["O", "18e", 0.2614, 0, 0.25]]}}, "values": {"volume_Å3_per_atom": 11.33, "density_g_per_cm3": 5.05, "formation_energy_eV_per_atom": -1.547, "cohesive_energy_eV_per_atom": 5.06, "band_gap_eV": 3.49, "least_direct_gap_eV": 4.4, "magnetic_order": "none"}, "measured": ["Measured at an unlisted temperature: a = 4.920 Å and c = 16.298 Å (American Mineralogist 46, 1283, 1961; COD 9000100). The relaxed volume is 0.5% smaller. In the measured cell, the relaxed fractional coordinates put every atom within 0.01 Å of its measured place."], "notes_on_the_results": {"notes": ["Relaxed CdCO₃: space group R-3c, 10 atoms in the primitive cell, 11.33 Å³ per atom, 5.05 g/cm³", "Neighbours: Cd has 6 O at 2.29 Å [CdO₆ octahedron]. C has 3 O at 1.29 Å. O has 1 C at 1.29 Å and 2 Cd at 2.29 Å. The shortest Cd–Cd distance is 3.92 Å.", "Formation energy: −1.547 eV per atom, from hcp Cd (space group P6_3/mmc), graphite (space group P6_3/mmc) and O₂ molecules.", "Magnetism: no moments survive from a start with parallel spins.", "Band gap (r²SCAN+rVV10): 3.49 eV, indirect, from the zone-boundary point k = (0, 0.5, 1) to Γ. The least direct gap is 4.40 eV, at Γ. Here k is in the reciprocal axes of the conventional cell."]}, "run_times": {"this_calculation": ["r²SCAN+rVV10 single point, 2 runs (10 atoms): 10 s (432 k-points) and 24 s (108 k-points, spin-polarised) on 4 vCPUs (AMD EPYC).", "r²SCAN+rVV10 relaxation (10 atoms, 108 k-points, 4 steps): 23 s on 4 vCPUs (AMD EPYC).", "r²SCAN+rVV10 single point with band energies, 3 runs (10 atoms, 108 k-points): from 7 s (bands at 20 k-points) to 8 s (bands at 90 k-points) on 4 vCPUs (AMD EPYC), summing to 22 s.", "Together these used 5.3 vCPU-minutes."]}}